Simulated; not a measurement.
{"formula": "HgCdTe2", "space_group": "Pmn2_1", "property": "point defect", "of": {"defect": "N on Te's site", "site": ["Te", "2a", 0, 0.4173, 0.8729]}, "method": {"name": "r²SCAN+rVV10 supercell at one k-point, searched from several starting structures in PBEsol, corrected for its size, and set against HSE06's band edges", "program": "VASP 6.6.1, with our DFT code for the band edges and the permittivity, and pydefect 0.10.1 for the correction", "known_error": "Twenty-four acceptors' levels were 0.26 eV from measured ones on average, and mostly too deep; formation energies were 0.5 eV off for Schottky and Frenkel pairs, nearly all in halides, and a like calculation of neutral oxygen vacancies was 0.8 eV off."}, "notes": ["Charges from +1 to −1 were calculated, in a supercell of 48 atoms whose images lie 11.0 Å apart. There, at one mean-value k-point, away from Γ, VASP relaxed eleven defect structures with PBEsol, and then, with r²SCAN+rVV10, the best at each charge that the defect held. A relaxation stops, often at its first step in the second functional, once it is predicted to gain under 4 meV more in the first or 8 meV in the second, and that gain is counted. One that runs out of steps may have up to 50 meV left. The size correction (after Kumagai and Oba) uses a static permittivity of 13.5 to 14.5 by axis, from our DFT code's perturbation theory with r²SCAN. That functional gives this crystal a direct gap of only 0.34 eV, so the permittivity is a rough one, from a coarse k-mesh that avoids the points of high symmetry. Of two sites it is on the one that is lowest at a charge of −1, by 0.24 eV in PBEsol. Its other charges were started only there, and on another site its levels may differ.", "N₂ is taken as no richer than at 1000 K and 1 bar, and all else is at 0 K.", "Only the nearest neighbours are listed, so longer bonds may be left out.", "The remaining notes are on the crystal's structure and ground state.", "The ground state's two gaps alone don't show whether spin–orbit coupling has inverted the bands.", "With spin–orbit coupling a gap in r²SCAN+rVV10 is usually too narrow, unless the bands are inverted, so it needn't be nearer the real one than the gap without."], "caution": "Some of these results are doubtful; see the notes after them.", "structure": {"cell": {"a": 4.604, "b": 7.965, "c": 7.568}, "sites": [["Hg", "2a", 0, 0.0829, 0], ["Cd", "2a", 0, 0.4177, 0.4997], ["Te", "2a", 0, 0.0841, 0.3739], ["Te", "2a", 0, 0.4173, 0.8729]], "relaxed_in": "r²SCAN+rVV10", "starting_structure": "a calculated one from the Alexandria database"}, "values": {"host_band_gap_eV": 0.72, "stable_charges": [0, -1], "transition_levels": [{"charges": "0/-1", "above_valence_band_eV": 0.04, "below_conduction_band_eV": 0.68, "kind": "shallow acceptor"}], "formation_energy_with_fermi_level_at_valence_band_top_eV": {"+1": 4.4, "0": 4.03, "-1": 4.06}, "formation_energy_with_fermi_level_in_mid_gap_eV": 3.71, "growth_for_these_energies": {"favours_the_defect": "most", "chemical_potentials_from_elements_at_0_K_eV": {"N": -1.03, "Te": -0.32}, "in_equilibrium_with": ["the phases into which the crystal would decompose, in its place", "elemental Hg", "N₂ gas at 1000 K and 1 bar", "solid HgTe from the Materials Project"]}}, "ground_state": {"method": "r²SCAN+rVV10", "program": "our DFT code", "energy_above_hull_meV_per_atom": 9, "magnetic_order": "none"}, "notes_on_the_results": {"notes": ["Aligned by the mean electrostatic potential, HSE06's valence-band top lies 0.21 eV below r²SCAN+rVV10's, and its conduction-band bottom 0.21 eV above r²SCAN+rVV10's, whose gap is 0.30 eV with the supercell's settings. These values leave out spin–orbit coupling, which narrows the ground state's gap by 0.23 eV. Unless it is said below, a deep level stays put while those edges move, so its depth changes by that edge's shift.", "The level (0/−1) is shallow: no deeper state of its hole was found by a search that began in PBEsol, and a hydrogen-like model with a calculated band mass of 0.55 free-electron masses binds it by roughly 0.038 eV. No positive state was found to be stable in the gap (though the crossing (+1/−1) lies only 0.17 eV inside the valence band).", "At a charge of −1, it has 1 Hg at 2.20 Å and 3 Cd at 2.20 Å, where Te had 3 Cd at 2.82 Å and 1 Hg at 2.83 Å, and one Hg atom has moved 0.7 Å towards the defect's site.", "At a charge of +1 it or the atoms near it can rearrange, but the best such structure that was found misses being stable by 0.37 eV where it comes nearest: it has 1 Te at 2.15 Å and 3 Cd at 2.23 to 2.26 Å, where Te had 3 Cd at 2.82 Å and 1 Hg at 2.83 Å (of which 1 Hg is now 4.93 Å away), and lies 1.5 Å off the site, and one Te atom has moved 1.1 Å towards the defect's site.", "These energies put the crystal 9 meV per atom above its competing phases of other formulas, which is within the functional's error, so it is taken as level with them, which narrows the chemical potentials' range or fixes them.", "Another form of this crystal is 5 meV per atom lower, so this one may be unstable to a distortion that this supercell can't hold.", "The remaining notes are on the crystal's structure and ground state.", "In r²SCAN+rVV10, a gap as narrow as this crystal's is often half the real one, or less."]}, "run_times": {"this_property": ["Our DFT code, r²SCAN single point, 2 runs (8 atoms): 10 s (45 k-points) and 20 s (144 k-points) on 4 vCPUs.", "Our DFT code, r²SCAN single point with band energies (8 atoms, 90 k-points, bands at 111 k-points): 14 s on 16 vCPUs (AMD EPYC).", "Our DFT code, r²SCAN single point with band energies, 2 runs (8 atoms, 90 k-points, bands at 4 k-points): 15 to 18 s each on 4 vCPUs (AMD EPYC).", "Our DFT code, HSE06 single point (8 atoms, 54 k-points): 1.8 min on 16 vCPUs (AMD EPYC).", "Our DFT code, r²SCAN single point with band energies (8 atoms, 72 k-points, bands at 4 k-points): 15 s on 4 vCPUs (AMD EPYC).", "Our DFT code, r²SCAN DFPT permittivity and Born charges with their ground state (8 atoms, 45 k-points): 3.0 min on 16 vCPUs (AMD EPYC).", "Our DFT code, r²SCAN DFPT Γ-point phonons with their ground state (8 atoms, 45 k-points): 15 min on 16 vCPUs (AMD EPYC).", "pydefect, finite-size charge corrections, 10 runs: 2 to 3 s each on 4 vCPUs, summing to 23 s.", "Its runs, timed or not, include those on the perfect crystal, and any on an element, but not those behind its hull of competing phases."]}}